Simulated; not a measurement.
{"formula": "Hf2Ru3Ga2", "space_group": "C2/m", "property": "relaxed structure and formation energy", "method": {"name": "r²SCAN", "program": "dft", "known_error": "On alloys and other crystals with few anions or none in our tests, it missed measured formation enthalpies by 0.05 eV per atom and volumes by 1.5% on average. Its competing phases and elements may have used any of our builds. Put on one zero, their energies agreed within 0.13 meV per atom in nine of ten, but about one magnetic run in fifty ended in another state."}, "notes": ["A learned potential took the relaxation's first steps, and DFT finished it. No distortion of lower symmetry was looked for, except any that an order of spins or orbitals brings, so the crystal may be unstable against one.", "The values with spin–orbit coupling rest on a further run, with no atom moved. All the others leave it out.", "The hull is built from a list of measured and predicted phases of these elements, in the same method. Most of those were relaxed by a learned potential and then loosely by DFT, which in a few left the potential's cell as it was.", "In our tests the cohesive energies of 22 transition metals missed by 0.4 eV per atom on average, and a compound carries its elements' errors in proportion.", "The states at the Fermi level are averaged over about 0.1 eV.", "A label such as Ru1 counts that element's sites, in the structure's order.", "The formation energy is relative to hcp Hf, hcp Ru and α-Ga.", "Our list of phases has no other structure of this formula, so none was compared."], "values": {"formation_energy_eV_per_atom": -0.599, "energy_above_hull_meV_per_atom": 89, "cohesive_energy_eV_per_atom": 5.93, "band_gap_eV": 0.0, "states_at_fermi_level_per_eV_per_atom": 0.53, "unenhanced_sommerfeld_coefficient_mJ_per_K2_per_mol_of_atoms": 1.24, "density_g_per_cm3": 11.8, "volume_Å3_per_atom": 16.08, "magnetic_order": "none", "formation_energy_with_spin_orbit_eV_per_atom": -0.602, "band_gap_with_spin_orbit_eV": 0.0, "states_at_fermi_level_with_spin_orbit_per_eV_per_atom": 0.52, "dimensions_of_bonding": 3, "is_polar": false, "nearest_neighbours_Å": {"Ru–Ga": 2.51, "Hf–Ru": 2.7}, "neighbours": {"Hf": "7 Ru at 2.70 to 2.81 Å, 4 Ga (2 at 2.98, 1 at 3.02 and 1 at 3.09 Å) and 3 Hf (2 at 3.31 and 1 at 3.35 Å)", "Ru1": "2 Ga at 2.51 Å (180° apart), 6 Hf (2 at 2.79 and 4 at 2.80 Å) and 6 Ru (4 at 3.14 and 2 at 3.17 Å)", "Ru2": "4 Ga (1 at 2.56, 1 at 2.69 and 2 at 2.71 Å), 4 Hf (2 at 2.70, 1 at 2.71 and 1 at 2.81 Å) and 4 Ru (1 at 3.07, 2 at 3.14 and 1 at 3.17 Å)", "Ga": "5 Ru at 2.51 to 2.71 Å, 2 Ga at 2.64 Å and 4 Hf (2 at 2.98, 1 at 3.02 and 1 at 3.09 Å)"}, "lowest_mixture_of_other_formulas": [{"formula": "Hf5Ru6Ga", "space_group": "Immm", "share_of_atoms": 0.571, "formation_energy_eV_per_atom": -0.809, "structure_is_by_analogy": true}, {"formula": "RuGa2", "space_group": "Fddd", "share_of_atoms": 0.286, "formation_energy_eV_per_atom": -0.439, "structure_is_from": "the Materials Project"}, {"formula": "HfRuGa", "space_group": "P-62m", "share_of_atoms": 0.143, "formation_energy_eV_per_atom": -0.698, "structure_is_by_analogy": true}], "energy_above_that_mixture_meV_per_atom": 89}, "structure": {"cell": {"a": 7.83, "b": 4.491, "c": 7.413, "beta": 120.28}, "sites": [["Hf", "4i", 0.2547, 0, 0.8389], ["Ru", "2a", 0, 0, 0], ["Ru", "4i", 0.4678, 0, 0.278], ["Ga", "4i", 0.1912, 0, 0.3916]], "relaxed_in": "r²SCAN", "before_relaxation": {"source": "a calculated one from the Alexandria database", "space_group": "C2/m", "cell": {"a": 7.834, "b": 4.532, "c": 7.475, "beta": 120.03}, "sites": [["Hf", "4i", 0.2557, 0, 0.8404], ["Ru", "2a", 0, 0, 0], ["Ru", "4i", 0.4668, 0, 0.2767], ["Ga", "4i", 0.1888, 0, 0.3917]]}}, "notes_on_the_results": {"notes": ["No lower state came from starting with parallel or opposed spins."]}, "run_times": {"relaxation_and_ground_state": ["The learned potential PET-MAD, first guess at the structure, which DFT may not use (7 atoms): 10 s on 4 vCPUs (AMD EPYC).", "r²SCAN single point, 11 runs (7 atoms): from 7 s (288 k-points, light settings) to 27 s (320 k-points, spin-polarised, light settings) on 4 vCPUs, summing to 2.8 min.", "r²SCAN single point, 4 runs (14 atoms, spin-polarised, light settings): from 13 s (162 k-points) to 23 s (144 k-points) on 16 vCPUs (Intel Xeon), summing to 74 s.", "r²SCAN relaxation, 2 runs (7 atoms): 12 s (320 k-points, 6 steps) and 19 s (768 k-points, 5 steps) on 16 vCPUs (Intel Xeon).", "r²SCAN single point with band energies (7 atoms, 405 k-points, bands at 516 k-points): 9 s on 16 vCPUs (AMD EPYC).", "r²SCAN single point with density of states (7 atoms, 196 k-points, 1,568-point k-mesh for the density of states): 8 s on 16 vCPUs (Intel Xeon).", "r²SCAN+SOC single point with density of states (7 atoms, 196 k-points, 1,568-point k-mesh for the density of states): 40 s on 16 vCPUs (Intel Xeon).", "Together these used 55 vCPU-minutes."]}}